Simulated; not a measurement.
{"formula": "BaCaCdSb2", "space_group": "Cmc2_1", "property": "lattice thermal conductivity", "of": {"temperature_K": 600}, "method": {"name": "the phonons' Boltzmann equation with three-phonon, four-phonon and isotope scattering, and wave-like tunnelling between branches, on forces from r²SCAN+rVV10", "program": "The DFT code, phono3py 4.13 and FourPhonon 1.3, with our own scripts for the force constants", "known_error": "In our test of r²SCAN near 300 K on 44 crystals that are bonded in three dimensions, it lay typically 13% above single crystals' measured values and 50% above polycrystals', and one in ten was off by a factor of 2."}, "notes": ["The crystal is taken as perfectly ordered, and any mixing of its elements on one kind of site, as in a solid solution, would usually lower the conductivity, and greatly if their masses differ widely.", "The conductivity is a mean over directions, for the perfect lattice as it is at 0 K, whether or not that survives to this temperature.", "The force constants were fitted to the forces in 142 randomly displaced supercells, with Born charges found by perturbation theory with r²SCAN.", "The strongest bonds set the cubic forces' share, which says little of a loosely held atom.", "The carriers' medians are weighted by the heat that each mode carries, and that of the free path needn't be the product of the other two. These medians follow whichever modes still carry the heat, so more scattering can raise them.", "Branches are counted from the lowest at each wavevector.", "The phonons' mesh has 810 wavevectors, and a listed mode's share of the heat is that of all its equivalent wavevectors together. The modes nearest Γ also stand for the longer waves that the mesh misses, so their shares, and those of the lowest frequencies, depend on the mesh.", "Tunnelling between branches is in the conductivity, and is left out of the shares of the heat and of the medians.", "An element's sites are numbered in the order in which the structure lists them.", "Wavevectors q are in the reciprocal axes of the conventional cell. After ≡ comes the shortest equivalent one.", "The values leave out spin–orbit coupling.", "The remaining notes are on the crystal's structure and ground state.", "Without spin–orbit coupling, a narrow gap in r²SCAN+rVV10 of a compound of Sb, Te, Hg or Tl can be too wide as well as too narrow.", "With spin–orbit coupling a gap in r²SCAN+rVV10 is usually too narrow, so it needn't be nearer the real one than the gap without."], "structure": {"cell": {"a": 4.733, "b": 18.704, "c": 7.415}, "sites": [["Ba", "4a", 0, 0.1978, 0], ["Ca", "4a", 0, 0.0206, 0.3007], ["Cd", "4a", 0, 0.406, 0.132], ["Sb", "4a", 0, 0.1663, 0.5169], ["Sb", "4a", 0, 0.4413, 0.5195]], "relaxed_in": "r²SCAN+rVV10", "starting_structure": "a calculated one from the Open Quantum Materials Database"}, "values": {"conductivity_W_per_m_K": 0.86, "conductivity_by_axis_W_per_m_K": {"a": 1.1, "b": 0.78, "c": 0.68}, "isotopically_pure_conductivity_W_per_m_K": 0.86, "conductivity_in_100_nm_grains_W_per_m_K": 0.71, "conductivity_by_axis_within_one_100_nm_grain_W_per_m_K": {"a": 0.91, "b": 0.65, "c": 0.58}, "frequency_below_which_heat_is_carried_in_100_nm_grains_cm-1": {"50%": 40, "90%": 105}, "percent_of_heat_by_the_lowest_three_branches_in_100_nm_grains": 61, "lattice_thermal_diffusivity_mm2_per_s": 0.69, "isochoric_heat_capacity_MJ_per_m3_K": 1.25, "heat_carriers": {"median_free_path_nm": 12, "median_speed_km_per_s": 1.7, "median_lifetime_ps": 6.0, "percent_of_heat_capacity_that_carries_half_the_heat": 1.1}, "frequency_below_which_heat_is_carried_cm-1": {"50%": 35, "90%": 97}, "percent_of_heat_by_frequency_cm-1": {"0 to 20": 23, "20 to 40": 35, "40 to 60": 19, "60 to 80": 7, "80 to 100": 8, "100 to 120": 3, "120 to 140": 1, "140 to 160": 1, "over 160": 4}, "percent_of_heat_by_branch": {"1": 22, "2": 20, "3": 26, "4": 5, "5": 3, "6": 3, "7 to 30": 22}, "modes_that_carry_the_most_heat": [{"branch": 3, "at": "q = (1/15, 0, 0)", "equivalent_wavevectors": 2, "frequency_cm-1": 18, "speed_km_per_s": 3.8, "lifetime_ps": 47, "percent_of_heat": 4.6}, {"branch": 3, "at": "q = (1/15, 1/3, 1/9)", "equivalent_wavevectors": 8, "frequency_cm-1": 33, "speed_km_per_s": 3.6, "lifetime_ps": 7.8, "percent_of_heat": 2.5}, {"branch": 3, "at": "q = (0, 1/3, 1/9)", "equivalent_wavevectors": 4, "frequency_cm-1": 25, "speed_km_per_s": 3.1, "lifetime_ps": 18, "percent_of_heat": 2.5}, {"branch": 3, "at": "q = (0, 1/3, 0)", "equivalent_wavevectors": 2, "frequency_cm-1": 21, "speed_km_per_s": 3.5, "lifetime_ps": 19, "percent_of_heat": 2.1}, {"branch": 3, "at": "q = (1/15, 0, 1/9)", "equivalent_wavevectors": 4, "frequency_cm-1": 24, "speed_km_per_s": 3.5, "lifetime_ps": 14, "percent_of_heat": 2.1}, {"branch": 1, "at": "q = (1/15, 1/3, 1/9)", "equivalent_wavevectors": 8, "frequency_cm-1": 18, "speed_km_per_s": 1.9, "lifetime_ps": 22, "percent_of_heat": 1.9}, {"branch": 2, "at": "q = (1/15, 1/3, 0)", "equivalent_wavevectors": 4, "frequency_cm-1": 15, "speed_km_per_s": 1.9, "lifetime_ps": 34, "percent_of_heat": 1.6}, {"branch": 1, "at": "q = (1/15, 0, 0)", "equivalent_wavevectors": 2, "frequency_cm-1": 10, "speed_km_per_s": 2.1, "lifetime_ps": 54, "percent_of_heat": 1.6}], "heat_capacity_weighted_anharmonic_linewidth_percent_of_frequency": 3.8, "cubic_forces_at_classical_thermal_displacements_percent_of_harmonic": 28, "four_phonon_percent_of_heat_carrying_phonons_scattering": 14, "tunnelling_percent_of_conductivity": 14}, "ground_state": {"method": "r²SCAN+rVV10", "program": "dft", "energy_above_hull_meV_per_atom": 0, "magnetic_order": "none"}, "notes_on_the_results": {"notes": ["The conductivity would be 16% higher without four-phonon scattering, and 1% lower in the relaxation-time approximation.", "Our own correction for the longest sound waves, which phono3py's mesh samples poorly, gives 10% of the conductivity.", "The grains' walls are taken to scatter every phonon. The conductivity in grains includes 0.12 W/(m K) of tunnelling, which was calculated again with the walls' scattering added to the modes' widths. The values by axis within one grain include tunnelling.", "Tunnelling isn't calculated again for the mean values without four-phonon scattering and with one isotope of each element, but is held at 0.12 W/(m K).", "By the fitted force constants, the lowest optical mode at Γ is 52 cm⁻¹, moving the atoms mostly along b, with 40% of its kinetic energy on Cd, 34% on Sb (17% on Sb1 and 17% on Sb2) and 23% on Ba; and the lowest mode of the waves that double the cell, at the zone-boundary point q = (1, 0, 0) ≡ (0, 1, 0), is 25 cm⁻¹, moving the atoms mostly along c, with 52% of its kinetic energy on Sb (31% on Sb2 and 21% on Sb1) and 33% on Cd. Under 40 cm⁻¹ the fit can be off by tens of cm⁻¹, and can hide a weak instability. A mode can be low because its atoms are heavy, so these shares needn't show which atom is held most loosely.", "A separate calculation of its harmonic spectrum, by frozen waves, found no imaginary mode at its own wavevectors."]}, "run_times": {"this_property": ["Drawing of randomly displaced supercells: 1 s on 4 vCPUs (AMD EPYC).", "r²SCAN+rVV10 single point, 146 runs: from 5 s (30 atoms, 8 k-points) to 47 s (50 atoms, 2×2×2 k-mesh) on 16 vCPUs, summing to 35 min.", "r²SCAN DFPT permittivity and Born charges with their ground state (10 atoms, 80 k-points, 270-point k-mesh for the density and further k-points of its own for the field's response): 4.1 min on 16 vCPUs (Intel Xeon).", "phono3py and FourPhonon, phonon Boltzmann transport with three-phonon scattering and randomly sampled four-phonon processes, after a fit of force constants to given forces (10 atoms, 810 three-phonon q-points): 3.5 min on 16 vCPUs (Intel Xeon).", "Together these used 11 vCPU-hours."]}}